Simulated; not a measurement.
{"formula": "Cu2In2Se3S", "space_group": "C2", "property": "point defect", "of": {"defect": "Se vacancy", "site": ["Se", "4c", 0.2502, 0.2362, 0.2175]}, "method": {"name": "HSE06 supercell at one k-point, with the atoms held where r²SCAN left them after a search in PBEsol, and corrected for its size", "program": "VASP 6.6.1, with our DFT code for the band gap and the permittivities, and pydefect 0.10.1 for the correction", "known_error": "Seven anion vacancies' levels were 0.5 eV from measured ones on average."}, "notes": ["The remaining notes are on the crystal's structure and ground state.", "r²SCAN puts Cu's and Ag's filled d levels too high, so such a compound's gap is typically 0.6 to 1.1 eV too narrow, and can close."], "caution": "Some of these results are doubtful; see the notes after them.", "values": {"host_band_gap_eV": 0.88, "stable_charges": [0], "transition_levels": []}, "structure": {"cell": {"a": 12.878, "b": 5.727, "c": 5.736, "beta": 116.42}, "sites": [["Cu", "4c", 0.118, 0, 0.8516], ["In", "4c", 0.1237, 0.4808, 0.3776], ["Se", "2a", 0, 0.7674, 0], ["Se", "4c", 0.2502, 0.2362, 0.2175], ["S", "2b", 0, 0.215, 0.5]], "relaxed_in": "r²SCAN", "starting_structure": "a calculated one, made by putting other elements into a structure from the Materials Project or the Crystallography Open Database and relaxing it with the learned potential PET-OMat"}, "ground_state": {"method": "r²SCAN", "program": "our DFT code", "energy_above_hull_meV_per_atom": 2, "magnetic_order": "none"}, "notes_on_the_results": {"notes": ["Charges from +2 to −2 were calculated, in a supercell of 48 atoms whose images lie 10.7 Å apart. There, at one mean-value k-point, away from Γ, VASP relaxed 14 defect structures with PBEsol, and then, with r²SCAN, the best at each charge that the defect held. A relaxation stops, often at its first step in the second functional, once it is predicted to gain under 4 meV more in the first or 8 meV in the second, and that gain is counted. One that runs out of steps may have up to 50 meV left. The size correction (after Kumagai and Oba) uses a static permittivity of 12.3 to 13.2 by axis, from our DFT code's perturbation theory with r²SCAN. That functional gives this crystal a direct gap of only 0.15 eV, so the permittivity is a rough one, from a coarse k-mesh that avoids the points of high symmetry. Of two sites it is on the one that is lowest at a charge of +2, by 0.39 eV in PBEsol. Its other charges were started only there, and on another site its levels may differ.", "VASP then ran HSE06 on two of the defect's structures and on the perfect cell, with the atoms held. Those are the states that were stable in r²SCAN or might become so, and the hybrid hasn't tested any other charge. The valence-band top is the perfect cell's highest level, moved by r²SCAN's step from its k-point to the true top, and the gap of 0.9 eV is HSE06's by our DFT code.", "The defect is neutral at every Fermi level, with no level found in the gap. No positive state was found to be stable in the gap. No negative state was found to be stable in the gap.", "Counting from the valence-band top, the study from r²SCAN's energies, in the same gap, has no level in the gap.", "At a charge of 0, its 2 nearest Cu (at first 2.44 Å away) move about 0.5 Å outwards, and its 2 nearest In (at first 2.61 Å away) move about 0.5 Å inwards."]}, "run_times": {"this_property": ["Our DFT code, r²SCAN single point (8 atoms, 48 k-points): 13 s on 4 vCPUs (AMD EPYC).", "Our DFT code, HSE06 single point, 2 runs (8 atoms, 75 k-points): 71 s to 1.7 min each on 16 vCPUs (AMD EPYC).", "Our DFT code, HSE06 single point with band energies (8 atoms, 75 k-points, bands at 5 k-points): 98 s on 16 vCPUs (AMD EPYC).", "Our DFT code, r²SCAN single point with band energies (8 atoms, 5×5×5 k-mesh, bands at 4 k-points): 17 s on 4 vCPUs (AMD EPYC).", "Our DFT code, r²SCAN DFPT permittivity and Born charges with their ground state (8 atoms, 50 k-points): 2.9 min on 16 vCPUs (AMD EPYC).", "Our DFT code, r²SCAN DFPT Γ-point phonons with their ground state (8 atoms, 50 k-points): 15 min on 16 vCPUs (AMD EPYC).", "pydefect, finite-size charge corrections, 13 runs: 2 to 4 s each on 4 vCPUs, summing to 32 s.", "Its runs, timed or not, include those on the perfect crystal, and the semilocal search for the defect's structures."]}}